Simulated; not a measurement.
{"formula": "Cu2OF2", "space_group": "Fddd", "property": "magnetic ground state among collinear orders", "method": {"name": "r²SCAN+U (U = 3 eV on Cu)", "program": "dft", "known_error": "It can choose the wrong order, or give one to a crystal that really has none, and on three antiferromagnets of divalent Cu in our tests, r²SCAN with a U made the strongest coupling 1.3 to 1.9 times the measured one. Its competing phases and elements may have used any of our builds. Put on one zero, their energies agreed within 0.13 meV per atom in nine of ten, but about one magnetic run in fifty ended in another state."}, "notes": ["The moments are spins alone, and a site's is that within a sphere whose radius is about 0.4 of its atom's shortest bond.", "In our tests on five chlorides and bromides, the gap in r²SCAN with a U was up to 1.5 eV too narrow. We have tested no fluoride, whose gap may be several eV too narrow."], "caution": "Some of these results are doubtful; see the notes after them.", "values": {"magnetic_order": "antiferromagnetic", "kind_of_order_is_decided_in_this_method": true, "net_moment_μB_per_formula_unit": 0.0, "site_moments_μB": {"Cu": [0.72, -0.72], "F": [0.12, -0.12, 0.0]}, "list_of_orders": [{"order": "the ground state's order (spins opposed in half of the Cu–Cu pairs at 2.82 Å, half at 2.95 Å and all at 3.48 Å)", "energy_meV_per_magnetic_atom": -12.4}, {"order": "spins opposed in half of the Cu–Cu pairs at 2.82 Å, none at 2.95 Å and half at 3.48 Å", "energy_meV_per_magnetic_atom": -7.4}, {"order": "spins opposed in none of the Cu–Cu pairs at 2.82 Å, all at 2.95 Å and all at 3.48 Å", "energy_meV_per_magnetic_atom": -7.3}, {"order": "spins opposed in all of the Cu–Cu pairs at 2.82 Å, none at 2.95 Å and all at 3.48 Å", "energy_meV_per_magnetic_atom": -6.7}, {"order": "parallel spins", "energy_meV_per_magnetic_atom": 0}]}, "structure": {"origin_choice": 2, "cell": {"a": 5.975, "b": 9.576, "c": 10.154}, "sites": [["Cu", "16c", 0, 0, 0], ["O", "8a", 0.125, 0.125, 0.125], ["F", "16g", 0.125, 0.125, 0.3807]], "relaxed_in": "r²SCAN+U (U = 3 eV on Cu)", "starting_structure": "a calculated one from the Materials Project"}, "ground_state": {"method": "r²SCAN+U", "program": "dft", "energy_above_hull_meV_per_atom": 70}, "notes_on_the_results": {"notes": ["By their coarse meshes of k-points, the list's energies can be several meV off.", "The crystal lies 70 meV per atom above another structure of this formula, one from our own calculations in space group C2/c.", "Spins are opposed in half of the Cu–Cu pairs at 2.82 Å and in half at 2.95 Å. The spins form (102) layers 1.0 Å apart, two up and two down.", "This is the lowest state found from 17 collinear starts. The list's distances and energies, per Cu, are from rougher runs with fewer k-points, on the structure relaxed from parallel spins. With the two compared states relaxed and with the full k-points, this state lies 12.9 meV per Cu below parallel spins. The list leaves out further states, from −4.0 up.", "The electrons with a U may settle in several states, and this is the lowest that a search found in this cell."]}}